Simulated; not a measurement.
{"material": "amorphous SiO₂/largely crystalline HfO₂ with an oxide layer of Zr, at 3.6×10¹⁴ cations/cm²", "family": "thinner and thicker dipole layers between amorphous silica and largely crystalline hafnia", "design": {"dopant": "Zr", "codopant": null, "share": 50, "cations": 4}, "added_cations_1e14_per_cm2": {"Zr": 3.63}, "method": "Learned potentials made this structure. NEP89 quenched the two films, and PET-MAD relaxed them, and then, with every mass set to 25 u, melted the middle of the stack at 5000 K, held it at 3200 K for 4.5 ps, cooled it to 1400 K in 9 ps and then to 100 K, and relaxed it. r²SCAN at 500 eV (PAW, Γ point, dipole correction) then relaxed it for up to 12 steps, towards 0.12 eV/Å. Atoms tagged 0 stayed where the potentials put them, and those tagged 2 moved as one body. The undoped stacks' and crystalline oxides' values were calculated beforehand in the DFT code, with the same PAW files. A threshold shift is the vacuum step of a blank, which is the same stack with a layer of HfO₂, less this stack's. The blank's layer has as many cations as this one. What HSE06 adds to the blank is taken from a blank with eight. No cell was tested for whether bonds still join the silica to the hafnia.", "check_against_measurements": "At this dose the method failed its check. With La, Al and Y, mean shifts from the blank were 0.165 V off, where predicting no shift gives 0.166, though the three came out in the measured order. From the stack with no layer, which wasn't the check's zero, they were 0.05 V off. The measured values were interpolated or scaled from other doses, and the other elements and quantities are unchecked at this one. No measured shift was compared for Zr.", "limits": "There is no silicon channel, gate metal or fixed charge, and the layer was put at the interface by hand. The potentials have no explicit long-range electrostatics. PET-MAD's energies favour large dipoles more than r²SCAN's do, so it probably exaggerates differences between layers. The slab's free faces can set its gap. The melt's height is fixed by an assumed volume for each oxide, which the added thickness mostly repeats.", "note": "This is one small glass. Its step scatters from glass to glass by 0.6 to 1.2 V, depending on the layer, so only the mean of many is a prediction. A state's shares are as the DFT code divides it among the atoms, and another division would give other shares.", "zero_of_the_shifts": "The blank only adds HfO₂ to HfO₂, which should shift nothing, yet its vacuum step lies 0.21 ± 0.05 V from that of the stack with no layer, for an unknown cause. So the zero of these shifts is unsure by about that much, and those from the blank were mostly more negative than the measured ones. This layer's mean shift is negative from the blank and positive from the stack with no layer, so the calculation doesn't show which way it moves a threshold.", "threshold_shift_of_all_cells_V": {"mean": -0.005, "standard_error": 0.066, "cells": 126, "mean_from_the_stack_with_no_layer": 0.207}, "r2SCAN": {"vacuum_step_hafnia_less_silica_eV": -1.122, "slab_gap_eV": 4.282, "highest_filled_state_shares": {"O": 0.95, "Si": 0.0, "Hf": 0.05, "Zr": 0.0}, "lowest_empty_state_shares": {"O": 0.38, "Si": 0.0, "Hf": 0.6, "Zr": 0.01}, "threshold_shift_V": 0.163, "largest_force_left_eV_per_angstrom": 0.089, "dopants": {"Zr": {"effective_coordination_number": 5.23, "oxygen_bond_angstrom": 2.096, "share_of_its_oxygens_on_Si": 0.53, "share_of_its_oxygens_on_Hf": 0.58}}, "Si_O_Si_bridges": 42, "oxygens_on_one_Si": 12, "O_O_bonds": 0}, "structure_from_the_learned_potentials": {"cell_angstrom": [10.5, 10.5, 28.0], "elements": "O O O Si O O Si Si O O O O O O Si O O Si Si O O O Si O O Si Si Si Si O O O Si Si O O O O O O O O O Si O Si O O O O O O Si Si Si O Si O Si O Si O O Si O Si Si O O O O O O O Hf O O O Hf O O O Hf O O O O Hf Hf Hf O Hf Hf Hf O Hf Hf O Hf O Hf Hf O O O Hf Hf O O O O O Hf O O O Hf O O O Hf Hf O Hf O Hf Hf O O O O O O O O O Hf O O O O O O O O Zr Zr O O O O O O Zr Zr O", "tags": "001010111011001110000110000011110101011110001100110011000111111100001100212122211211121222112121112111212212211112122212222121111112221122221212111111111111", "positions_angstrom": [[1.993, 1.491, 8.915], [4.124, 2.274, 7.518], [1.268, 9.934, 11.976], [9.264, 4.665, 5.994], [0.396, 1.773, 10.782], [5.684, 2.677, 5.487], [4.235, 10.272, 11.13], [3.984, 4.66, 10.804], [6.185, 0.859, 15.438], [8.797, 4.752, 7.549], [8.648, 0.581, 10.948], [0.627, 5.884, 9.915], [2.145, 7.383, 7.979], [10.11, 0.345, 8.671], [6.251, 6.38, 9.892], [8.049, 8.72, 11.728], [3.672, 3.454, 9.752], [0.971, 0.713, 7.908], [4.201, 2.12, 5.913], [4.209, 0.537, 5.551], [8.827, 8.846, 6.004], [1.419, 1.623, 13.118], [9.552, 1.413, 9.902], [0.707, 1.694, 6.625], [6.186, 9.282, 5.983], [2.077, 8.446, 6.746], [9.853, 7.606, 6.314], [4.667, 9.713, 6.371], [3.058, 2.319, 15.38], [4.706, 0.148, 12.592], [0.38, 5.038, 15.166], [6.988, 5.009, 9.26], [0.854, 7.152, 8.943], [7.254, 7.579, 12.595], [7.365, 2.613, 7.618], [4.708, 5.872, 10.002], [4.688, 10.034, 7.96], [3.41, 8.845, 10.981], [1.379, 7.226, 12.081], [0.971, 8.467, 9.902], [4.042, 2.843, 16.666], [10.065, 7.369, 7.94], [2.804, 2.816, 5.34], [7.881, 3.848, 8.536], [3.071, 0.947, 10.971], [4.285, 4.618, 13.759], [1.689, 9.894, 7.35], [1.978, 3.761, 7.617], [6.812, 6.558, 11.397], [6.294, 7.848, 9.06], [3.549, 8.567, 6.07], [7.71, 10.076, 8.007], [1.582, 1.056, 11.597], [1.106, 5.699, 11.488], [2.926, 2.761, 8.485], [8.186, 3.61, 5.321], [1.425, 3.113, 6.231], [5.609, 10.189, 10.213], [8.425, 10.181, 12.281], [3.32, 3.337, 14.14], [6.122, 9.509, 8.804], [5.473, 4.645, 14.869], [4.783, 4.363, 12.213], [1.829, 8.553, 11.256], [9.304, 6.249, 5.577], [7.235, 2.443, 5.996], [7.643, 9.903, 6.396], [7.726, 0.898, 5.705], [8.837, 2.853, 9.524], [2.561, 5.067, 11.374], [0.268, 4.088, 5.661], [0.856, 7.983, 5.762], [8.38, 4.8, 22.626], [9.481, 8.426, 18.964], [1.836, 3.047, 22.25], [8.292, 9.127, 15.8], [8.378, 1.301, 22.622], [0.365, 10.048, 20.865], [9.751, 8.297, 21.152], [0.192, 0.129, 15.736], [3.029, 8.979, 13.956], [0.363, 3.049, 20.863], [5.483, 8.049, 17.54], [4.495, 8.626, 15.875], [9.318, 6.59, 16.785], [3.088, 10.055, 20.667], [4.336, 4.717, 18.834], [1.837, 10.048, 22.253], [1.837, 6.547, 22.246], [7.088, 6.548, 22.254], [4.43, 1.528, 18.94], [2.988, 2.884, 18.617], [4.503, 8.3, 21.149], [0.183, 1.488, 17.142], [3.131, 8.3, 22.619], [8.024, 10.062, 18.595], [8.337, 6.804, 18.594], [6.997, 8.248, 18.947], [7.084, 3.047, 22.251], [9.62, 10.087, 13.44], [8.375, 2.867, 18.564], [5.441, 4.771, 16.834], [0.688, 1.299, 22.679], [1.73, 4.579, 18.43], [3.131, 4.797, 22.617], [9.751, 1.298, 21.151], [8.376, 0.57, 14.98], [5.94, 8.302, 22.679], [5.613, 3.047, 20.861], [6.147, 9.974, 17.602], [9.661, 1.261, 19.044], [8.362, 6.951, 13.624], [5.779, 1.41, 17.425], [3.09, 6.55, 20.663], [6.723, 3.321, 17.429], [5.615, 6.55, 20.864], [4.498, 1.297, 21.151], [0.69, 4.801, 22.676], [1.64, 6.812, 17.091], [8.339, 10.048, 20.668], [7.086, 10.048, 22.251], [9.749, 4.798, 21.152], [8.381, 8.298, 22.624], [2.957, 6.299, 18.524], [0.69, 8.295, 22.677], [0.238, 5.157, 17.105], [9.406, 7.707, 15.099], [4.101, 6.334, 16.809], [0.237, 4.695, 12.38], [9.334, 2.336, 14.436], [3.207, 0.746, 15.103], [8.338, 6.548, 20.668], [0.365, 6.548, 20.857], [5.939, 4.798, 22.676], [7.052, 1.339, 19.048], [9.239, 4.913, 18.948], [4.502, 4.798, 21.147], [5.937, 1.298, 22.677], [3.084, 3.044, 20.664], [3.13, 1.3, 22.627], [9.835, 3.301, 17.163], [8.335, 3.052, 20.667], [4.124, 7.987, 18.93], [5.617, 10.049, 20.858], [7.267, 0.24, 13.277], [2.839, 7.406, 15.239], [5.188, 9.885, 14.286], [0.844, 8.171, 14.837], [1.498, 2.63, 15.775], [6.657, 6.267, 17.394], [8.468, 1.047, 16.996], [6.04, 8.21, 13.458], [1.756, 1.466, 18.265], [0.363, 3.422, 13.982], [1.394, 10.15, 14.196], [3.383, 5.952, 14.03]]}, "structure_after_r2SCAN": {"cell_angstrom": [10.5, 10.5, 28.0], "elements": "O O O Si O O Si Si O O O O O O Si O O Si Si O O O Si O O Si Si Si Si O O O Si Si O O O O O O O O O Si O Si O O O O O O Si Si Si O Si O Si O Si O O Si O Si Si O O O O O O O Hf O O O Hf O O O Hf O O O O Hf Hf Hf O Hf Hf Hf O Hf Hf O Hf O Hf Hf O O O Hf Hf O O O O O Hf O O O Hf O O O Hf Hf O Hf O Hf Hf O O O O O O O O O Hf O O O O O O O O Zr Zr O O O O O O Zr Zr O", "tags": "001010111011001110000110000011110101011110001100110011000111111100001100212122211211121222112121112111212212211112122212222121111112221122221212111111111111", "positions_angstrom": [[1.993, 1.491, 8.915], [4.124, 2.274, 7.518], [1.381, 9.932, 11.949], [9.264, 4.665, 5.994], [0.431, 1.757, 10.788], [5.684, 2.677, 5.487], [4.312, 10.296, 11.091], [4.044, 4.653, 10.782], [6.373, 0.856, 15.396], [8.797, 4.752, 7.549], [8.682, 0.601, 10.945], [0.706, 5.873, 9.905], [2.145, 7.383, 7.979], [10.11, 0.345, 8.671], [6.271, 6.39, 9.874], [8.168, 8.697, 11.664], [3.707, 3.463, 9.721], [0.971, 0.713, 7.908], [4.201, 2.12, 5.913], [4.209, 0.537, 5.551], [8.827, 8.846, 6.004], [1.556, 1.629, 13.076], [9.579, 1.425, 9.898], [0.707, 1.694, 6.625], [6.186, 9.282, 5.983], [2.077, 8.446, 6.746], [9.853, 7.606, 6.314], [4.667, 9.713, 6.371], [3.266, 2.315, 15.3], [4.797, 0.182, 12.542], [0.63, 5.002, 15.104], [6.974, 5.0, 9.241], [0.854, 7.152, 8.943], [7.379, 7.563, 12.547], [7.365, 2.613, 7.618], [4.72, 5.907, 10.0], [4.688, 10.034, 7.96], [3.487, 8.868, 10.912], [1.519, 7.212, 12.038], [0.988, 8.469, 9.901], [4.247, 2.838, 16.582], [10.065, 7.369, 7.94], [2.804, 2.816, 5.34], [7.881, 3.848, 8.536], [3.146, 0.963, 10.922], [4.497, 4.601, 13.691], [1.689, 9.894, 7.35], [1.978, 3.761, 7.617], [6.897, 6.551, 11.356], [6.306, 7.852, 9.035], [3.549, 8.567, 6.07], [7.71, 10.076, 8.007], [1.661, 1.056, 11.559], [1.192, 5.688, 11.472], [2.926, 2.761, 8.485], [8.186, 3.61, 5.321], [1.425, 3.113, 6.231], [5.684, 10.215, 10.182], [8.529, 10.148, 12.242], [3.543, 3.315, 14.059], [6.148, 9.51, 8.784], [5.703, 4.61, 14.782], [4.933, 4.348, 12.128], [1.918, 8.552, 11.21], [9.304, 6.249, 5.577], [7.235, 2.443, 5.996], [7.643, 9.903, 6.396], [7.726, 0.898, 5.705], [8.863, 2.86, 9.512], [2.619, 4.983, 11.407], [0.268, 4.088, 5.661], [0.856, 7.983, 5.762], [8.667, 4.774, 22.537], [9.745, 8.394, 18.868], [2.122, 3.022, 22.161], [8.503, 9.11, 15.788], [8.664, 1.275, 22.533], [0.651, 10.023, 20.776], [10.037, 8.272, 21.062], [0.384, 0.087, 15.681], [3.208, 8.956, 13.891], [0.649, 3.024, 20.774], [5.75, 8.044, 17.44], [4.692, 8.645, 15.819], [9.575, 6.581, 16.696], [3.374, 10.03, 20.578], [4.608, 4.7, 18.741], [2.123, 10.023, 22.163], [2.123, 6.521, 22.157], [7.374, 6.522, 22.165], [4.68, 1.518, 18.869], [3.234, 2.875, 18.534], [4.789, 8.274, 21.06], [0.425, 1.474, 17.058], [3.417, 8.275, 22.529], [8.283, 10.033, 18.517], [8.588, 6.785, 18.506], [7.253, 8.223, 18.868], [7.37, 3.022, 22.162], [9.737, 10.065, 13.385], [8.624, 2.853, 18.48], [5.696, 4.759, 16.749], [0.974, 1.274, 22.589], [2.003, 4.564, 18.333], [3.418, 4.772, 22.528], [10.037, 1.273, 21.062], [8.524, 0.557, 14.939], [6.226, 8.276, 22.59], [5.899, 3.022, 20.772], [6.406, 9.96, 17.542], [9.927, 1.237, 18.949], [8.496, 6.962, 13.581], [6.03, 1.396, 17.385], [3.376, 6.524, 20.574], [6.966, 3.316, 17.377], [5.902, 6.524, 20.775], [4.784, 1.272, 21.062], [0.976, 4.775, 22.587], [1.893, 6.8, 17.026], [8.625, 10.023, 20.578], [7.372, 10.023, 22.162], [10.035, 4.773, 21.062], [8.668, 8.273, 22.535], [3.232, 6.284, 18.438], [0.976, 8.27, 22.588], [0.488, 5.145, 17.036], [9.603, 7.711, 15.029], [4.353, 6.32, 16.713], [0.278, 4.716, 12.357], [9.474, 2.316, 14.395], [3.406, 0.736, 15.032], [8.624, 6.523, 20.579], [0.652, 6.522, 20.768], [6.225, 4.773, 22.586], [7.318, 1.315, 18.99], [9.515, 4.898, 18.86], [4.788, 4.772, 21.058], [6.223, 1.272, 22.588], [3.37, 3.018, 20.574], [3.416, 1.274, 22.537], [10.088, 3.284, 17.09], [8.621, 3.026, 20.578], [4.415, 7.958, 18.844], [5.904, 10.024, 20.769], [7.373, 0.177, 13.256], [3.056, 7.388, 15.182], [5.357, 9.902, 14.214], [1.041, 8.162, 14.782], [1.695, 2.604, 15.666], [6.915, 6.252, 17.295], [8.68, 1.067, 16.927], [6.165, 8.201, 13.399], [2.015, 1.464, 18.155], [0.491, 3.4, 13.91], [1.598, 10.142, 14.16], [3.614, 5.943, 13.964]]}, "run_times": ["melt and quench of 2 cells with the learned potential PET-MAD, 64 runs (156 atoms): 1,876 to 5,556 s each on 4 vCPUs (AMD EPYC, Intel Xeon).", "r²SCAN relaxation, 128 runs (156 atoms): 100 to 693 s each on 16 vCPUs (AMD EPYC, Intel Xeon).", "HSE06 single point, 4 runs (156 atoms): 367 to 879 s each on 16 vCPUs (AMD EPYC, Intel Xeon)."]}